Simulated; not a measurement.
{"formula": "PrCo2B2", "space_group": "I4/mmm", "property": "electric field gradients and quadrupole couplings", "method": {"name": "r²SCAN", "program": "our DFT code", "known_error": "In our tests on 74 crystals, 83 quadrupole couplings of various elements lay typically 10% from the measured ones, and within 25% four times in five, though small ones can be far off."}, "notes": ["The gradients are for atoms at rest. Vzz is the tensor's principal value of largest size. A coupling is the size of eQVzz/h, for the isotope's tabulated quadrupole moment Q (Stone, IAEA, INDC(NDS)-0833, 2021).", "In our tests on five metals of lanthanides with 4f in the core, each relaxed in both codes, our DFT code's and VASP's gradients at atoms other than the lanthanide and Pt differed by up to a quarter, and small ones and their asymmetries by more.", "Any hyperfine field from the 4f moments of Pr is left out.", "The remaining notes are on the crystal's structure and ground state.", "Pr is calculated as trivalent, with its 4f electrons held in the core, so their moment and levels are left out. Its PAW file is pslibrary's, regenerated with an added f projector that was set by agreement with VASP."], "caution": "Some of these results are doubtful; see the notes after them.", "structure": {"cell": {"a": 3.57, "c": 10.1}, "sites": [["Pr", "2a", 0, 0, 0], ["Co", "4d", 0, 0.5, 0.25], ["B", "4e", 0, 0, 0.3331]], "relaxed_in": "r²SCAN", "starting_structure": "a calculated one from the Materials Project"}, "values": {"sites": {"Pr": {"Vzz_1e21_V_per_m2": null}, "Co": {"Vzz_1e21_V_per_m2": 1.69, "asymmetry": 0.0, "isotope": "59Co", "quadrupole_coupling_size_MHz": 17.2, "highest_NQR_line_MHz": 3.69}, "B": {"Vzz_1e21_V_per_m2": 0.94, "asymmetry": 0.0, "Vzz_axis": "along c", "isotope": "11B", "quadrupole_coupling_size_MHz": 0.922, "highest_NQR_line_MHz": 0.461}}}, "ground_state": {"method": "r²SCAN", "program": "our DFT code", "energy_above_hull_meV_per_atom": 0, "magnetic_order_without_4f_moments": "none"}, "notes_on_the_results": {"notes": ["In 10²¹ V/m², Vzz comes out as −21.4 (asymmetry 0.00) at Pr. That isn't given as a value, since the 4f electrons are frozen as a round shell, which leaves out their own gradient.", "By Löwdin's projections, B's p orbital along the axis of Vzz holds 0.84 electrons, and the two across it 0.92 each on average. These counts move charge from anions to cations, so they compare only between sites with like neighbours, and to about 0.03 electron. In our tests an imbalance of under 0.2 electron followed the gradient poorly.", "At Co, a coarser mesh of k-points may change the gradient by up to a quarter, or by 0.04 × 10²¹ V/m² where it is small.", "The remaining notes are on the crystal's structure and ground state.", "Learned potentials relaxed some other structures of this formula and put them higher, and DFT didn't calculate them, so one may still be lower."]}, "run_times": {"this_property": ["Our DFT code, r²SCAN single point with electric field gradients, 2 runs (5 atoms): 15 s (3,087 k-points) and 26 s (6,561 k-points) on 4 vCPUs (AMD EPYC).", "Our DFT code, r²SCAN single point (5 atoms, 1,600 k-points): 10 s on 4 vCPUs (AMD EPYC).", "Together these used 3.4 vCPU-minutes."]}}